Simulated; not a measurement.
{"formula": "Ti4SnGeN2", "space_group": "P-6m2", "property": "optical response and colour of a metal", "method": {"name": "r²SCAN", "program": "dft", "known_error": "In our tests on 21 metals, its reflectance near 633 nm missed the measured one by 4 percentage points in the median, but by 19 to 28 in copper, TiN and AuAl₂, and in an earlier test by 38 in VN."}, "notes": ["The spectrum is that of independent particles, without local fields or spin–orbit coupling. The free electrons' damping isn't calculated, but taken as 0.1 eV. The transitions between bands are smeared by 0.1 eV, and their lifetimes, which would smooth peaks and dips, are left out.", "A reflectance is a flat surface's at normal incidence, and the colour is that of its mirror reflection in daylight. They and ε are means over polarisations. The film is free-standing and has that mean ε, and the sunlight is AM1.5G. The sphere is far smaller than the wavelength, and a value for a range is a mean over photon energy. The dip is the lowest clear local minimum from 390 to 750 nm, and its place is only rough.", "The lowest plasmon is taken as the first energy at which ε₁ rises through zero with an ε₂ under 2, or under 5 if that zero is sharp. The strongest peak of energy loss can lie far higher. Over 8 eV ε₁ often grazes zero, so the plasmon can be many eV wide, and another zero could have counted. Its energy hasn't been tested against measurement."], "structure": {"cell": {"a": 3.073, "c": 13.235}, "sites": [["Ti", "2g", 0, 0, 0.3455], ["Ti", "2h", "1/3", "2/3", 0.1748], ["Sn", "1a", 0, 0, 0], ["Ge", "1d", "1/3", "2/3", 0.5], ["N", "2i", "2/3", "1/3", 0.26]], "relaxed_in": "r²SCAN", "starting_structure": "a calculated one from the Open Quantum Materials Database"}, "values": {"unscreened_plasma_energy_of_free_electrons_eV": 4.82, "least_unscreened_plasma_energy_over_polarisations_eV": 2.64, "polarisation_of_plasmon_and_onset": "across c", "lowest_plasmon_eV": 16.1, "interband_onset_eV": null, "reflectance_percent": {"450 nm": 49, "550 nm": 54, "633 nm": 52, "650 nm": 52}, "permittivity_at_633_nm": {"ε1": 1.6, "ε2": 19}, "dip_in_reflectance": {"wavelength_nm": 700, "reflectance_percent": 51}, "interband_ε2": {"0.5 eV": 55, "0.75 eV": 55, "1 eV": 32, "1.25 eV": 20, "1.5 eV": 19, "2 eV": 19, "3 eV": 12, "5 eV": 9.3}, "colour_CIELAB": {"L*": 78, "a*": -3, "b*": 4, "C*": 5}, "sunlight_absorbed_by_an_opaque_piece_percent": 41, "daylight_through_a_10_nm_film_percent": 23, "width_of_hyperbolic_range_eV": 0.0, "absorption_of_a_small_sphere_in_water_um2_per_um3": {"400 to 700 nm": 16, "700 to 1350 nm": 6.2}, "mean_interband_ε2_from_800_to_2500_nm": 36}, "ground_state": {"method": "r²SCAN", "program": "dft", "energy_above_hull_meV_per_atom": 56, "magnetic_order": "none"}, "notes_on_the_results": {"notes": ["The free electrons' plasma energy is 4.82 eV (5.6 across c and 2.6 along c). The plasmon is given for light polarised across c, where the crystal conducts best. That polarisation's ε₁ first rises through zero at 1.68 eV, but with an ε₂ of 15 that is too damped to count as a plasmon. The lowest zero that is sharp, or has little loss, is the plasmon at 16.10 eV.", "For light polarised across c, the ε₂ of the transitions between bands is already over 1 at 0.3 eV, the lowest energy that is looked at, so no onset is given. A clear window, in which it stays under 1 just above the plasmon, is looked for only where the plasmon lies under 5 eV.", "At 633 nm, by axis, ε is 3.9 + 19i across c and −2.8 + 19i along c. Depending on the polarisation, it reflects 50% across c and 56% along c, a contrast of 6 points.", "The absorption of a small sphere of it in water has no strong, clear peak between 0.5 and 5 eV, but rises to 51 μm² per μm³ by 5 eV. The sphere's plasmon needs ε₁ near −3.5 and a small ε₂.", "From 4.51 eV to 5.98 eV, ε₁ is negative for one polarisation and positive for another, and that is the widest of several such stretches. But to count as hyperbolic it has to be larger in size than ε₂ in both, and no such range is 0.05 eV wide. Within that stretch it comes nearest at 4.72 eV, where ε is −4.3 + 11i across c and 4.0 + 7.9i along c."]}, "run_times": {"this_property": ["r²SCAN single point with independent-particle optics (8 atoms, 784 k-points, 100 bands, k·p interpolation between the k-points): 73 s on 4 vCPUs (AMD EPYC)."]}}